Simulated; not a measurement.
{"formula": "La2Tc2Cl", "space_group": "P6_3/mmc", "property": "optical response and colour of a metal", "method": {"name": "r²SCAN+rVV10", "program": "dft", "known_error": "In our tests on 21 metals, its reflectance near 633 nm missed the measured one by 4 percentage points in the median, but by 19 to 28 in copper, TiN and AuAl₂, and in an earlier test by 38 in VN."}, "notes": ["The spectrum is that of independent particles, without local fields or spin–orbit coupling. The free electrons' damping isn't calculated, but taken as 0.1 eV. The transitions between bands are smeared by 0.1 eV, and their lifetimes, which would smooth peaks and dips, are left out.", "A reflectance is a flat surface's at normal incidence, and the colour is that of its mirror reflection in daylight. They and ε are means over polarisations. The film is free-standing and has that mean ε, and the sunlight is AM1.5G. The sphere is far smaller than the wavelength, and a value for a range is a mean over photon energy. The dip is the lowest clear local minimum from 390 to 750 nm, and its place is only rough.", "r²SCAN+rVV10 misplaces the f levels of La, so the transitions from or to them are unreliable.", "The lowest plasmon is taken as the first energy at which ε₁ rises through zero with an ε₂ under 2, or under 5 if that zero is sharp. The strongest peak of energy loss can lie far higher. Over 8 eV ε₁ often grazes zero, so the plasmon can be many eV wide, and another zero could have counted. Its energy hasn't been tested against measurement."], "values": {"unscreened_plasma_energy_of_free_electrons_eV": 1.99, "least_unscreened_plasma_energy_over_polarisations_eV": 0.49, "polarisation_of_plasmon_and_onset": "across c", "lowest_plasmon_eV": 11.13, "interband_onset_eV": null, "reflectance_percent": {"450 nm": 42, "550 nm": 45, "633 nm": 44, "650 nm": 47}, "permittivity_at_633_nm": {"ε1": 4.2, "ε2": 13}, "dip_in_reflectance": {"wavelength_nm": 480, "reflectance_percent": 38}, "interband_ε2": {"0.5 eV": 12, "0.75 eV": 28, "1 eV": 28, "1.25 eV": 17, "1.5 eV": 20, "2 eV": 13, "3 eV": 19, "5 eV": 8.2}, "colour_CIELAB": {"L*": 72, "a*": 1, "b*": 1, "C*": 2}, "sunlight_absorbed_by_an_opaque_piece_percent": 52, "daylight_through_a_10_nm_film_percent": 33, "width_of_hyperbolic_range_eV": 0.0, "absorption_of_a_small_sphere_in_water_um2_per_um3": {"400 to 700 nm": 11, "700 to 1350 nm": 3.9}, "mean_interband_ε2_from_800_to_2500_nm": 22}, "structure": {"cell": {"a": 4.11, "c": 17.249}, "sites": [["La", "4e", 0, 0, 0.1221], ["Tc", "4f", "1/3", "2/3", 0.5186], ["Cl", "2c", "1/3", "2/3", 0.25]], "relaxed_in": "r²SCAN+rVV10", "starting_structure": "a guess, made by putting other elements into another crystal's structure, and relaxing or resizing it with learned potentials"}, "ground_state": {"method": "r²SCAN+rVV10", "program": "dft", "energy_above_hull_meV_per_atom": 0, "magnetic_order": "none"}, "notes_on_the_results": {"notes": ["The free electrons' plasma energy is 1.99 eV (2.4 across c and 0.5 along c). The plasmon is given for light polarised across c, where the crystal conducts best. That polarisation's ε₁ first rises through zero at 0.33 eV, but with an ε₂ of 22 that is too damped to count as a plasmon. The lowest zero that is sharp, or has little loss, is the plasmon at 11.13 eV. By axis, the lowest plasmons are: none under 8 eV (a zero at 0.33 eV is too damped) across c and 6.99 eV (a zero at 4.58 eV is too damped) along c.", "Up to 8 eV, the mean ε₂ of the transitions between bands has local peaks of 31 at 0.9 eV, 22 at 1.7 eV and 20 at 3.0 eV. For light polarised across c, the ε₂ of the transitions between bands is already over 1 at 0.3 eV, the lowest energy that is looked at, so no onset is given. A clear window, in which it stays under 1 just above the plasmon, is looked for only where the plasmon lies under 5 eV.", "At 633 nm, by axis, ε is 1.4 + 16i across c and 9.9 + 8.7i along c. Depending on the polarisation, it reflects 48% across c and 35% along c, a contrast of 13 points.", "Between 0.5 and 5 eV, a small sphere of it in water absorbs with its most prominent peak at 2.44 eV, where its cross-section for each volume is 14 μm² per μm³ and ε is 2.4 + 12i for the polarisation that absorbs most. By 5 eV that cross-section has risen further, to 66. The sphere's plasmon needs ε₁ near −3.5 and a small ε₂.", "From 3.49 eV to 4.36 eV, ε₁ is negative for one polarisation and positive for another, and that is the widest of several such stretches. But to count as hyperbolic it has to be larger in size than ε₂ in both, and no such range is 0.05 eV wide. Within that stretch it comes nearest at 3.84 eV, where ε is −5.6 + 13i across c and 7.6 + 15i along c."]}, "run_times": {"this_property": ["r²SCAN+rVV10 single point with independent-particle optics (10 atoms, 363 k-points, 200 bands, k·p interpolation between the k-points): 2.3 min on 4 vCPUs (Intel Xeon)."]}}